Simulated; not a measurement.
{"formula": "C10H22PPt", "space_group": "P-1", "property": "Bader charges", "method": {"name": "r²SCAN+rVV10, with Bader's analysis of the density", "program": "our DFT code", "known_error": "In our tests on over 100 crystals, our DFT code's and VASP's mean charges of an element differed by 0.01 e in the median, and by about 0.3 e at most, in perchlorates, where our DFT code's match a calculation with all the electrons."}, "notes": ["Sites are numbered by element in the order of the structure's list, and are given only where an element's atoms differ by 0.05 e or more.", "A Bader charge is not an oxidation state: in a salt it's usually smaller, and in an alloy it also counts how the atoms share the space.", "Our own script averages the atoms' charges, and gives any maximum of the density on a bond between two like atoms of a non-metal or metalloid to those atoms.", "The values leave out spin–orbit coupling.", "The remaining notes are on the crystal's structure and ground state.", "In a crystal of molecules, the gap in r²SCAN+rVV10 was typically 35 to 45% narrower than by G₀W₀ in our tests."], "values": {"mean_charges_e": {"Pt": -0.05, "C": -0.12, "P": 0.99, "H": 0.01}, "charges_of_unlike_sites_e": {"C1": -0.02, "C2": -0.39, "C3": -0.03, "C4": -0.16, "C5": -0.02, "C6": -0.02, "C7": -0.15, "C8": -0.39, "C9": -0.02, "C10": -0.02}, "mean_basin_volumes_Å3": {"Pt": 23.9, "C": 9.5, "P": 13.2, "H": 6.8}}, "structure": {"cell": {"a": 7.821, "b": 8.045, "c": 9.78, "alpha": 93.83, "beta": 95.75, "gamma": 109.31}, "sites": [["Pt", "2i", 0.1167, 0.1095, 0.4301], ["C", "2i", -0.0066, 0.3002, 0.8793], ["C", "2i", 0.0479, 0.3262, 0.7344], ["C", "2i", 0.1206, 0.6819, 0.3641], ["C", "2i", 0.243, 0.2282, 0.2641], ["C", "2i", 0.193, 0.5085, 0.733], ["C", "2i", 0.2361, 0.0063, 0.9001], ["C", "2i", 0.3486, 0.3159, 0.3927], ["C", "2i", 0.3116, 0.1105, 0.7812], ["C", "2i", 0.3925, 0.9994, 0.6916], ["C", "2i", 0.4614, 0.2853, 0.839], ["P", "2i", 0.1199, 0.1397, 0.6648], ["H", "2i", -0.0711, 0.3967, 0.9087], ["H", "2i", 0.1046, 0.8321, 0.1175], ["H", "2i", 0.0865, 0.6622, 0.4688], ["H", "2i", 0.1696, 0.5762, 0.3277], ["H", "2i", 0.1111, 0.3202, 0.9568], ["H", "2i", 0.1624, 0.2933, 0.2057], ["H", "2i", 0.1361, 0.8771, 0.861], ["H", "2i", 0.2304, 0.809, 0.368], ["H", "2i", 0.1318, 0.6101, 0.7555], ["H", "2i", 0.239, 0.5244, 0.6315], ["H", "2i", 0.1707, 0.0756, 0.9656], ["H", "2i", 0.2881, 0.875, 0.6465], ["H", "2i", 0.2913, 0.1422, 0.2002], ["H", "2i", 0.3499, 0.4466, 0.429], ["H", "2i", 0.3123, 0.534, 0.8095], ["H", "2i", 0.3484, -0.0146, 0.965], ["H", "2i", 0.4533, 0.0704, 0.6075], ["H", "2i", 0.4222, 0.7438, 0.1095], ["H", "2i", 0.4735, 0.2905, 0.4263], ["H", "2i", 0.4152, 0.3597, 0.916], ["H", "2i", 0.4985, 0.9685, 0.756], ["H", "2i", 0.4901, 0.6304, 0.242]], "relaxed_in": "r²SCAN+rVV10", "starting_structure": "a measured one from the Crystallography Open Database"}, "ground_state": {"method": "r²SCAN+rVV10", "program": "our DFT code", "energy_above_hull_meV_per_atom": 97, "magnetic_order": "none"}, "notes_on_the_results": {"notes": ["The remaining notes are on the crystal's structure and ground state.", "Its volume ends 9% smaller than in the measured structure from which it began. The calculation leaves out thermal and zero-point expansion."]}, "run_times": {"this_property": ["Our DFT code, r²SCAN+rVV10 single point with Bader charges (68 atoms, 75 k-points): 35 s on 16 vCPUs (Intel Xeon)."]}}